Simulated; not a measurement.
{"formula": "MnAl", "space_group": "P4/mmm", "property": "dilute substitutional solute", "of": {"solute": "Si"}, "method": {"name": "r²SCAN supercell, relaxed in a fixed cell and corrected for its strain", "program": "dft", "known_error": "In pure non-magnetic metals, plain r²SCAN missed 22 measured heats of solution by 0.13 eV on average and up to 0.5, 32 changes of volume by 0.6 Å³ and up to 3.8, with transition metals' the worst, and 18 bindings with a vacancy by 0.07 eV and up to 0.2, and all three heats at saturation were 0.3 to 0.7 eV too high; no compound was checked; no magnet was checked in this functional."}, "notes": ["One atom of Si took the place of one of Al or Mn in an antiferromagnetic supercell of 64 atoms that repeats every 10.6 Å, and the atoms were relaxed in the fixed cell. Each of two unlike sites was calculated.", "No site between the atoms was calculated. Each relaxation kept its starting symmetry, so a lower form with less would have been missed. Zero-point motion and the entropy of vibrations are left out.", "The remaining notes are on the crystal's structure and ground state.", "r²SCAN can give a metal moments that are too large, or that the real one lacks, and can choose the wrong order.", "r²SCAN's large moments on Mn made several metals' volumes over 5% too large in our tests."], "structure": {"cell": {"a": 2.786, "c": 3.578}, "sites": [["Mn", "1a", 0, 0, 0], ["Al", "1d", 0.5, 0.5, 0.5]], "relaxed_in": "r²SCAN", "starting_structure": "a calculated one from the Materials Project"}, "values": {"replaces": "Al", "heat_of_solution_from_its_element_eV": -0.56, "chemical_potential_of_the_replaced_atom_for_that_heat_from_its_element_eV": -0.6, "heat_of_solution_at_saturation_eV": 0.12, "change_of_volume_Å3_per_solute_atom": -4.3}, "ground_state": {"method": "r²SCAN", "program": "dft", "energy_above_hull_meV_per_atom": 0, "magnetic_order": "antiferromagnetic"}, "notes_on_the_results": {"notes": ["Its heat of solution on Al is −0.56 eV, counted from Si (space group Fd-3m), so dissolving it gives off heat. That is for the growth of the host that favours the solute most, with a chemical potential, counted from the element at 0 K, of −0.60 eV for Al, in equilibrium with solid Mn₃Al from our own calculations. It would be 0.44 eV on Mn, in the growth that favours each. So those differences aren't site preferences. In a growth in which the host is poorest in Al, the Si prefers the site of Al to that of Mn by 1.45 eV. In a growth in which the host is poorest in Mn, the Si prefers the site of Al to that of Mn by 0.56 eV. At saturation the heat on Al is 0.12 eV, with chemical potentials, counted from the elements at 0 K, of −0.31 eV for Si and −0.23 eV for Al, in equilibrium with solid MnAlSi from our own calculations and solid Mn₅Si₃ from the Materials Project. That heat depends on how stable solid MnAlSi really is, for which only a predicted structure was used. The higher that is, the less dissolves.", "Relaxing moves the nearest atoms: 8 Mn by 0.04 Å inwards on average; 4 Al by 0.01 Å outwards on average. By the cell's stress and the host's bulk modulus, each atom of Si would shrink the crystal by 4.3 Å³, or 31% of a mean atom's volume. The Si has next to no moment."]}, "run_times": {"this_property": ["Choice of a supercell: 2 s on 16 vCPUs (Intel Xeon).", "r²SCAN single point, 3 runs (4 atoms, 3,072 k-points, spin-polarised): 11 to 13 s each on 4 vCPUs, summing to 36 s.", "r²SCAN single point, 2 runs (64 atoms, 192 k-points, spin-polarised): 90 s to 4.0 min each on 16 vCPUs (AMD EPYC).", "r²SCAN relaxation in a fixed cell, 4 runs (64 atoms, 16 k-points, spin-polarised): from 38 s to 56 s (both of those: 4 steps) on 16 vCPUs (AMD EPYC), summing to 3.1 min.", "Together these used 2.4 vCPU-hours.", "Its runs, timed or not, include those on the perfect crystal, but not any shared ones behind its elements' energies and its competing phases."]}}